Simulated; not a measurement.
{"material": "amorphous SiO₂/largely crystalline HfO₂ with an oxide layer of 50% Ge and 50% Lu", "family": "dipole layers between amorphous silica and largely crystalline hafnia", "design": {"dopant": "Ge", "codopant": "Lu", "share": 50}, "added_cations_1e14_per_cm2": {"Ge": 3.63, "Lu": 3.63}, "method": "Learned potentials made this structure. NEP89 quenched the two films, and PET-MAD relaxed them, and then, with every mass set to 25 u, melted the middle of the stack at 5000 K, held it at 3200 K for 4.5 ps, cooled it to 1400 K in 9 ps and then to 100 K, and relaxed it. r²SCAN at 500 eV (PAW, Γ point, dipole correction) then relaxed it for up to 12 steps, towards 0.12 eV/Å. Atoms tagged 0 stayed where the potentials put them, and those tagged 2 moved as one body. The undoped stacks' and crystalline oxides' values were calculated beforehand in the DFT code, with the same PAW files. A threshold shift is the vacuum step of a blank, which is the same stack with a layer of HfO₂, less this stack's.", "check_against_measurements": "This method missed its check: for six elements, differences between mean shifts were 0.32 V off, where 0.25 was allowed and predicting no change gives 0.44. That supports a large change's direction, and not its size. The other quantities are unchecked. No measured shift was compared for Ge. No measured shift was compared for Lu.", "limits": "There is no silicon channel, gate metal or fixed charge, and the layer was put at the interface by hand. The potentials have no explicit long-range electrostatics. PET-MAD's energies favour large dipoles more than r²SCAN's do, so it probably exaggerates differences between layers. The slab's free faces can set its gap. The melt's height is fixed by an assumed volume for each oxide, which the added thickness mostly repeats.", "note": "This is one small glass. Its step scatters from glass to glass by 0.6 to 1.2 V, depending on the layer, so only the mean of many is a prediction. A state's shares are as the DFT code divides it among the atoms, and another division would give other shares.", "zero_of_the_shifts": "The blank only adds HfO₂ to HfO₂, which should shift nothing, yet its vacuum step lies 0.26 ± 0.05 V from that of the stack with no layer, for an unknown cause. So the zero of these shifts is unsure by about that much, and those from the blank were mostly more negative than the measured ones. This layer's mean shift is negative from the blank and positive from the stack with no layer, so the calculation doesn't show which way it moves a threshold.", "threshold_shift_of_all_cells_V": {"mean": -0.124, "standard_error": 0.075, "cells": 124, "mean_from_the_stack_with_no_layer": 0.142}, "r2SCAN": {"vacuum_step_hafnia_less_silica_eV": -1.743, "slab_gap_eV": 4.489, "highest_filled_state_shares": {"Si": 0.03, "O": 0.87, "Hf": 0.0, "Lu": 0.09, "Ge": 0.0}, "lowest_empty_state_shares": {"Si": 0.03, "O": 0.54, "Hf": 0.27, "Lu": 0.03, "Ge": 0.13}, "threshold_shift_V": -0.169, "largest_force_left_eV_per_angstrom": 0.065, "dopants": {"Ge": {"effective_coordination_number": 3.96, "oxygen_bond_angstrom": 1.748, "share_of_its_oxygens_on_Si": 0.36, "share_of_its_oxygens_on_Hf": 0.36}, "Lu": {"effective_coordination_number": 5.11, "oxygen_bond_angstrom": 2.159, "share_of_its_oxygens_on_Si": 0.39, "share_of_its_oxygens_on_Hf": 0.56}}, "Si_O_Si_bridges": 42, "oxygens_on_one_Si": 13, "O_O_bonds": 0}, "structure_from_the_learned_potentials": {"cell_angstrom": [10.5, 10.5, 29.0], "elements": "Si Si O O O O Si Si O Si Si Si O O Si O O O O O Si Si Si O Si Si O O Si Si O Si O O O O O Si Si O O O O O O O O O O O Si O Si O O O Si O O O Si O O O O O O O O Si Si O O O O O O O O Hf Hf O Hf Hf O O Hf O O Hf Hf O O O Hf O O O O O O O Hf O O Hf Hf Hf Hf O O Hf Hf O O O Hf Hf O O O O O O Hf O O Hf Hf O O O O Hf O O Hf O O O Hf O Hf O O O Lu O Lu Ge Ge O O O Ge O O Ge O O Lu O O Lu O O", "tags": "0101000101110111110101010110000011101111000110111011010110100001100110101222221122222221122112121212111111122221122122211121221212122111112211111111111111111111111111", "positions_angstrom": [[0.085, 1.847, 6.22], [1.102, 8.238, 9.27], [5.733, 1.923, 8.882], [1.306, 2.415, 10.89], [9.48, 2.924, 5.588], [9.494, 8.159, 6.16], [8.336, 3.964, 6.215], [2.475, 9.956, 11.583], [6.788, 7.422, 5.93], [2.899, 2.438, 11.102], [6.81, 1.544, 10.115], [0.9, 9.581, 14.165], [6.843, 3.628, 5.641], [6.655, 5.78, 16.015], [4.5, 7.713, 11.242], [3.252, 3.559, 12.269], [3.596, 8.85, 11.958], [7.796, 9.338, 12.812], [8.656, 5.58, 6.111], [2.058, 5.511, 13.491], [0.212, 9.227, 6.511], [0.435, 3.79, 10.964], [4.4, 2.756, 8.487], [2.744, 4.206, 18.156], [8.275, 7.118, 6.592], [8.742, 7.231, 9.716], [4.648, 5.003, 14.134], [4.267, 8.167, 5.148], [3.259, 9.254, 5.898], [3.869, 7.798, 8.267], [1.657, 8.867, 5.787], [5.261, 3.991, 5.902], [7.368, 3.742, 13.834], [8.213, 6.019, 10.596], [1.436, 10.23, 12.779], [4.216, 2.88, 5.277], [1.536, 5.027, 10.985], [7.125, 9.145, 11.359], [6.84, 2.325, 13.172], [3.642, 3.135, 9.835], [1.594, 2.156, 5.67], [10.28, 0.24, 6.024], [2.362, 7.375, 8.695], [4.666, 7.937, 9.644], [1.637, 9.303, 10.37], [8.092, 7.309, 8.212], [8.322, 1.716, 9.51], [3.277, 0.872, 11.296], [6.763, 2.478, 11.521], [3.715, 9.208, 7.469], [10.5, 4.238, 16.323], [8.265, 8.65, 10.359], [5.203, 6.975, 5.827], [9.568, 6.267, 13.616], [8.313, 3.641, 7.796], [6.022, 7.989, 11.708], [8.262, 10.181, 14.08], [0.012, 2.103, 7.821], [10.391, 7.271, 9.722], [4.516, 6.73, 7.267], [3.172, 1.799, 5.948], [5.078, 5.465, 5.202], [3.427, 1.845, 7.558], [9.986, 3.794, 12.233], [10.037, 3.826, 9.636], [3.462, 0.288, 5.391], [4.916, 3.97, 7.514], [1.712, 10.183, 15.383], [6.547, 0.038, 10.704], [9.313, 2.744, 8.689], [2.763, 5.136, 12.051], [0.502, 9.185, 8.129], [7.905, 1.219, 13.711], [4.259, 4.264, 22.039], [1.782, 2.509, 23.797], [4.591, 6.014, 23.851], [9.841, 2.507, 23.851], [1.782, 6.011, 23.797], [8.078, 0.815, 18.244], [9.361, 6.124, 18.358], [3.148, 9.511, 22.324], [7.031, 9.512, 23.795], [5.736, 7.76, 23.425], [0.485, 4.256, 23.426], [4.259, 0.762, 22.04], [1.731, 7.762, 21.838], [0.484, 7.758, 23.425], [7.944, 4.159, 18.178], [9.228, 5.365, 16.324], [0.487, 0.757, 23.426], [8.399, 9.51, 22.324], [0.293, 2.515, 19.913], [5.576, 6.242, 19.628], [9.511, 0.758, 22.039], [4.17, 2.546, 18.571], [6.981, 7.757, 21.838], [3.866, 6.075, 16.392], [1.782, 9.509, 23.797], [2.87, 9.605, 20.199], [7.033, 6.013, 23.798], [8.108, 9.519, 20.168], [3.045, 7.815, 18.373], [6.673, 4.316, 19.729], [0.144, 4.233, 18.011], [5.263, 0.833, 18.279], [1.456, 7.757, 19.675], [1.432, 4.253, 19.739], [3.148, 6.013, 22.324], [5.734, 0.76, 23.426], [4.59, 9.51, 23.85], [7.029, 2.509, 23.796], [4.121, 9.618, 18.551], [7.578, 4.037, 15.996], [9.842, 6.008, 23.848], [1.731, 4.26, 21.841], [4.774, 10.434, 15.707], [8.398, 2.507, 22.325], [8.398, 6.008, 22.323], [4.588, 2.514, 23.852], [5.566, 9.442, 19.939], [3.692, 2.425, 16.167], [2.772, 0.769, 18.202], [9.509, 4.256, 22.04], [8.097, 2.538, 20.182], [3.148, 2.512, 22.324], [6.981, 0.76, 21.839], [0.371, 9.526, 19.875], [5.733, 4.262, 23.427], [9.279, 2.437, 18.462], [6.978, 4.262, 21.841], [8.104, 5.995, 20.127], [1.731, 0.762, 21.839], [9.509, 7.759, 22.036], [6.844, 7.832, 19.716], [0.307, 5.97, 19.877], [2.826, 5.924, 20.15], [6.734, 0.782, 19.74], [5.593, 2.556, 20.042], [4.26, 7.762, 22.037], [9.841, 9.508, 23.85], [1.415, 0.75, 19.763], [0.144, 7.687, 18.074], [3.975, 5.905, 18.415], [6.426, 2.438, 16.258], [5.242, 4.237, 18.219], [7.508, 9.673, 15.459], [9.376, 9.507, 18.344], [1.186, 7.999, 14.132], [1.639, 1.348, 16.446], [5.201, 6.227, 15.2], [5.123, 1.635, 15.471], [5.364, 1.903, 13.746], [8.088, 7.71, 18.161], [1.126, 3.222, 15.625], [5.897, 9.074, 15.845], [5.567, 8.514, 17.473], [2.866, 2.519, 20.164], [0.64, 6.378, 14.235], [9.325, 2.932, 16.344], [9.829, 9.978, 14.373], [2.931, 4.425, 15.319], [1.033, 5.588, 15.782], [0.167, 0.887, 17.964], [8.446, 5.079, 12.403], [5.374, 7.889, 14.675], [3.861, 6.242, 11.581]]}, "structure_after_r2SCAN": {"cell_angstrom": [10.5, 10.5, 29.0], "elements": "Si Si O O O O Si Si O Si Si Si O O Si O O O O O Si Si Si O Si Si O O Si Si O Si O O O O O Si Si O O O O O O O O O O O Si O Si O O O Si O O O Si O O O O O O O O Si Si O O O O O O O O Hf Hf O Hf Hf O O Hf O O Hf Hf O O O Hf O O O O O O O Hf O O Hf Hf Hf Hf O O Hf Hf O O O Hf Hf O O O O O O Hf O O Hf Hf O O O O Hf O O Hf O O O Hf O Hf O O O Lu O Lu Ge Ge O O O Ge O O Ge O O Lu O O Lu O O", "tags": "0101000101110111110101010110000011101111000110111011010110100001100110101222221122222221122112121212111111122221122122211121221212122111112211111111111111111111111111", "positions_angstrom": [[0.085, 1.847, 6.22], [1.128, 8.268, 9.272], [5.733, 1.923, 8.882], [1.315, 2.508, 10.996], [9.48, 2.924, 5.588], [9.494, 8.159, 6.16], [8.336, 3.964, 6.215], [2.54, 10.062, 11.517], [6.788, 7.422, 5.93], [2.919, 2.543, 11.102], [6.817, 1.579, 10.099], [0.984, 9.835, 14.099], [6.843, 3.628, 5.641], [6.773, 6.178, 15.794], [4.543, 7.807, 11.209], [3.299, 3.693, 12.241], [3.656, 8.96, 11.926], [7.8, 9.465, 12.823], [8.656, 5.58, 6.111], [2.098, 5.717, 13.407], [0.212, 9.227, 6.511], [0.437, 3.883, 10.976], [4.4, 2.756, 8.487], [2.782, 4.67, 17.995], [8.275, 7.118, 6.592], [8.763, 7.296, 9.7], [4.705, 5.323, 14.062], [4.267, 8.167, 5.148], [3.259, 9.254, 5.898], [3.869, 7.798, 8.267], [1.657, 8.867, 5.787], [5.261, 3.991, 5.902], [7.406, 3.927, 13.758], [8.221, 6.073, 10.552], [1.486, 10.412, 12.681], [4.216, 2.88, 5.277], [1.555, 5.105, 10.926], [7.155, 9.218, 11.362], [6.914, 2.492, 13.1], [3.624, 3.21, 9.801], [1.594, 2.156, 5.67], [10.28, 0.24, 6.024], [2.362, 7.375, 8.695], [4.699, 8.016, 9.614], [1.7, 9.353, 10.335], [8.092, 7.309, 8.212], [8.331, 1.706, 9.495], [3.335, 0.976, 11.226], [6.771, 2.56, 11.463], [3.715, 9.208, 7.469], [10.548, 4.634, 16.214], [8.298, 8.708, 10.37], [5.203, 6.975, 5.827], [9.696, 6.634, 13.473], [8.313, 3.641, 7.796], [6.067, 8.039, 11.699], [8.329, 10.376, 14.02], [0.012, 2.103, 7.821], [10.409, 7.321, 9.753], [4.516, 6.73, 7.267], [3.172, 1.799, 5.948], [5.078, 5.465, 5.202], [3.427, 1.845, 7.558], [10.003, 4.013, 12.252], [10.036, 3.815, 9.651], [3.462, 0.288, 5.391], [4.916, 3.97, 7.514], [1.758, 10.541, 15.288], [6.55, 0.085, 10.705], [9.313, 2.744, 8.689], [2.785, 5.25, 11.982], [0.502, 9.185, 8.129], [8.019, 1.411, 13.61], [4.24, 4.734, 21.91], [1.764, 2.978, 23.668], [4.573, 6.483, 23.721], [9.822, 2.976, 23.722], [1.764, 6.481, 23.668], [8.098, 1.27, 18.136], [9.383, 6.562, 18.212], [3.13, 9.98, 22.194], [7.013, 9.982, 23.666], [5.718, 8.229, 23.296], [0.466, 4.726, 23.297], [4.24, 1.231, 21.911], [1.712, 8.231, 21.709], [0.465, 8.227, 23.296], [7.978, 4.604, 18.054], [9.277, 5.757, 16.184], [0.468, 1.226, 23.297], [8.381, 9.979, 22.194], [0.305, 2.963, 19.81], [5.587, 6.692, 19.53], [9.492, 1.228, 21.91], [4.201, 3.006, 18.458], [6.963, 8.227, 21.709], [3.97, 6.518, 16.281], [1.764, 9.978, 23.668], [2.878, 10.067, 20.067], [7.014, 6.482, 23.669], [8.108, 9.967, 20.031], [3.061, 8.272, 18.249], [6.695, 4.783, 19.599], [0.178, 4.642, 17.9], [5.285, 1.286, 18.188], [1.463, 8.203, 19.535], [1.459, 4.702, 19.599], [3.129, 6.483, 22.195], [5.715, 1.229, 23.297], [4.572, 9.979, 23.721], [7.01, 2.978, 23.666], [4.142, 10.066, 18.434], [7.618, 4.393, 15.878], [9.823, 6.477, 23.719], [1.713, 4.73, 21.711], [4.837, 10.755, 15.791], [8.379, 2.976, 22.196], [8.38, 6.478, 22.194], [4.57, 2.983, 23.723], [5.563, 9.904, 19.838], [3.74, 2.778, 16.075], [2.797, 1.216, 18.092], [9.49, 4.725, 21.911], [8.103, 3.005, 20.061], [3.13, 2.982, 22.194], [6.962, 1.229, 21.71], [0.38, 9.972, 19.748], [5.715, 4.731, 23.298], [9.306, 2.884, 18.364], [6.96, 4.731, 21.712], [8.114, 6.457, 19.988], [1.713, 1.232, 21.71], [9.491, 8.228, 21.907], [6.842, 8.295, 19.557], [0.313, 6.412, 19.734], [2.828, 6.379, 20.016], [6.745, 1.238, 19.621], [5.605, 3.025, 19.923], [4.241, 8.231, 21.908], [9.822, 9.977, 23.721], [1.427, 1.196, 19.639], [0.178, 8.128, 17.932], [4.009, 6.377, 18.298], [6.45, 2.832, 16.218], [5.276, 4.7, 18.094], [7.581, 9.991, 15.447], [9.391, 9.952, 18.209], [1.372, 8.275, 14.14], [1.67, 1.726, 16.322], [5.273, 6.598, 15.057], [5.185, 1.95, 15.451], [5.46, 2.061, 13.723], [8.123, 8.145, 18.021], [1.165, 3.606, 15.524], [5.972, 9.39, 15.828], [5.636, 8.85, 17.474], [2.872, 2.993, 20.032], [0.749, 6.686, 14.133], [9.362, 3.334, 16.237], [9.892, 10.139, 14.3], [3.004, 4.799, 15.313], [1.104, 5.967, 15.721], [0.191, 1.328, 17.848], [8.487, 5.343, 12.428], [5.419, 8.286, 14.6], [3.886, 6.342, 11.5]]}, "run_times": ["melt and quench of 2 cells with the learned potential PET-MAD, 64 runs (166 atoms): 2,081 to 5,269 s each on 4 vCPUs (AMD EPYC, Intel Xeon).", "r²SCAN relaxation, 128 runs (166 atoms): 111 to 739 s each on 16 vCPUs (AMD EPYC, Intel Xeon).", "HSE06 single point, 4 runs (166 atoms): 415 to 2,049 s each on 16 vCPUs (AMD EPYC, Intel Xeon)."]}